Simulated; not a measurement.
{"material": "HfC on H-terminated diamond(001)", "family": "contacts to diamond", "design": {"semiconductor": "diamond", "face": "(001)", "contact": "HfC", "termination": "H"}, "name": "HfC on H-terminated diamond(001)", "semiconductor": "diamond", "semiconductor_face": "(001)", "contact": "HfC", "contact_structure": "rock salt", "contact_space_group": "Fm-3m", "spin": "none, so any magnetic order is left out", "terminating_element": "H", "segregated_element": null, "method": "Periodic cells of alternating semiconductor and contact, each with two interfaces and its own orientation of the contact, which takes the strain. The learned potential PET-MAD chose each cell's endings and arrangement. Our DFT code then relaxed all but the semiconductor's middle in r²SCAN (PAW, 480 eV). A barrier joins r²SCAN's Fermi level to the bulk's HSE06 band edges through the electrostatic potential in that middle, with spin–orbit coupling in the valence edge. It and the interface energy are means of the cell's two interfaces. The interface energy is against the bulk semiconductor and the strained contact, whose strain energy is the learned potential's, at the chemical potentials given, which are in the middle of any range that is left free, and against the pure element for any added atoms. That with no reservoir has each cell at the potentials that favour it least, of those that the two crystals allow. A relaxation has settled once its forces are under 0.12 eV/Å and the next step promises under 0.03 eV, or once they are under 0.35 eV/Å and two steps have gained under 0.03 eV.", "check_against_measurements": {"summary": "This method failed its comparison with measurements on such contacts. Against published hole barriers of 38 contacts on bare or terminated diamond, it was 0.62 eV off (root mean square), and 0.31 eV too high on average. The difference between two contacts or terminations was 0.66 eV off, which ties with the 0.67 eV of predicting none. Compounds and interface energies are unchecked. That comparison came before terminated faces were made to keep their order, and a rerun of most of those cases was no better. The calculated gap is 5.30 eV, against a measured 5.47 (as quoted by Baumann and Nemanich, Journal of Applied Physics 83, 2072, 1998). So these values are this method's, and aren't known to be a real contact's.", "properties": {}}, "notes": ["with one cell, the barrier is that of the arrangement found, and another search could give a different one", "every interface is clean and at 0 K; the search lets the outer 3 to 4 Å of each crystal mix, which for a reactive metal can take up most or all of the contact, as that may be only 11 Å thick", "the search is short and can miss the lowest arrangement, and the barriers have no image lowering or band bending", "the k-mesh is shifted to leave out the zone's centre, so states at a band's very edge aren't sampled; a negative barrier means that the Fermi level lies in the band, and its size is rough", "VASP supplied the band edges' small steps from the k-mesh to the true extrema, and the spin–orbit shift", "each face has one terminating atom for each of its outer atoms, and the search favoured arrangements that keep that layer on it under the contact"], "caution": "Some of these results are doubtful; see the notes after them.", "electron_barrier_eV": 4.85, "hole_barrier_eV": 0.44, "hse06_band_gap_eV": 5.3, "interface_energy_J_per_m2": 1.91, "interface_energy_with_no_reservoir_J_per_m2": 1.91, "values_are": "means over the cells", "cells_without_a_result": 0, "barrier_standard_error_eV": 0.14, "barrier_standard_error_is": "from the 0.14 eV by which such a contact's cells usually scatter", "chemical_potentials_against_the_elements_eV": {"C": 0.0, "Hf": -2.28}, "cells": [{"contact_face": "(100)", "contact_strains_percent": [-2.9, -2.9], "area_angstrom2": 50.7, "formula": "C214H16Hf30", "electron_barrier_eV": 4.85, "hole_barrier_eV": 0.44, "interface_energy_J_per_m2": 1.91, "k_mesh": [4, 4, 1], "largest_force_eV_per_angstrom": 0.213, "relaxation_settled": true, "thickest_mixed_layer_angstrom": 0.0, "contact_atoms": 60, "contact_atoms_over_3.6_angstrom_from_the_semiconductors": 60, "structure_from_the_learned_potential": {"lattice_angstrom": [[5.035, 5.035, 0.0], [-5.035, 5.035, 0.0], [0.261, -2.296, 39.195]], "species": ["C", "C", "C", "C", "C", "Hf", "Hf", "Hf", "Hf", "Hf", "Hf", "Hf", "Hf", "Hf", "Hf", "C", "C", "C", "C", "C", "H", "H", "H", "H", "H", "H", "H", "H", "C", "C", "C", "C", "C", "C", "C", "C", "C", "C", "C", "C", "C", "C", "C", "C", "C", "C", "C", "C", "C", "C", "C", "C", "C", "C", "C", "C", "C", "C", "C", "C", "C", "C", "C", "C", "C", "C", "C", "C", "C", "C", "C", "C", "C", "C", "C", "C", "C", "C", "C", "C", "C", "C", "C", "C", "C", "C", "C", "C", "C", "C", "C", "C", "C", "C", "C", "C", "C", "C", "C", "C", "C", "C", "C", "C", "C", "C", "C", "C", "C", "C", "C", "C", "C", "C", "C", "C", "C", "C", "C", "C", "C", "C", "C", "C", "C", "C", "C", "C", "C", "C", "C", "C", "C", "C", "C", "C", "C", "C", "C", "C", "C", "C", "C", "C", "C", "C", "C", "C", "C", "C", "C", "C", "C", "C", "C", "C", "C", "C", "C", "C", "C", "C", "C", "C", "C", "C", "C", "C", "C", "C", "C", "C", "C", "C", "C", "C", "C", "C", "C", "C", "C", "C", "C", "C", "C", "C", "C", "C", "C", "C", "C", "C", "C", "C", "C", "C", "C", "C", "C", "C", "C", "C", "C", "C", "C", "C", "C", "C", "C", "C", "C", "C", "H", "H", "H", "H", "H", "H", "H", "H", "C", "C", "C", "C", "C", "Hf", "Hf", "Hf", "Hf", "Hf", "Hf", "Hf", "Hf", "Hf", "Hf", "C", "C", "C", "C", "C", "C", "C", "C", "C", "C", "Hf", "Hf", "Hf", "Hf", "Hf", "C", "C", "C", "C", "C", "Hf", "Hf", "Hf", "Hf", "Hf"], "cartesian_positions_angstrom": [[-0.598, 7.386, -16.051], [-1.605, 4.364, -16.05], [1.417, 3.357, -16.05], [2.424, 6.379, -16.048], [0.41, 0.336, -16.049], [0.411, 5.373, -16.102], [-2.611, 6.38, -16.102], [3.432, 4.366, -16.102], [-3.617, 3.359, -16.1], [-0.596, 2.352, -16.1], [-0.596, 7.384, -13.83], [-1.602, 4.364, -13.826], [1.419, 3.356, -13.828], [2.426, 6.377, -13.823], [0.412, 0.335, -13.824], [0.41, 5.372, -13.744], [3.431, 4.364, -13.742], [-2.611, 6.38, -13.741], [-3.619, 3.356, -13.737], [-0.597, 2.351, -13.737], [-2.507, 3.791, -10.719], [2.525, 3.796, -10.714], [2.53, 6.28, -10.723], [-2.509, 6.273, -10.716], [-0.0, 3.792, -10.716], [0.004, 8.834, -10.71], [0.009, 6.256, -10.725], [0.012, 1.252, -10.718], [-2.507, 4.227, -9.716], [0.01, 9.266, -9.705], [-2.506, 5.843, -9.711], [2.527, 5.843, -9.715], [2.529, 4.229, -9.711], [0.01, 4.229, -9.716], [0.01, 5.846, -9.712], [0.012, 0.808, -9.718], [3.787, 6.2, -8.907], [3.787, 3.87, -8.904], [-3.763, 3.874, -8.907], [1.27, 3.874, -8.907], [-1.249, 6.2, -8.9], [1.269, 6.203, -8.903], [-3.768, 6.2, -8.905], [-1.25, 3.876, -8.906], [1.27, 7.558, -8.098], [-1.251, 2.519, -8.1], [-1.25, 7.554, -8.098], [1.264, 2.519, -8.098], [3.782, 5.035, -7.915], [-3.771, 5.034, -7.916], [1.261, 5.038, -7.915], [-1.258, 5.038, -7.913], [0.007, 2.517, -7.168], [-2.509, 7.554, -7.172], [2.526, 7.558, -7.169], [0.011, 7.554, -7.174], [2.52, 5.038, -7.066], [-2.514, 5.035, -7.065], [5.042, 5.034, -7.065], [0.0, 5.034, -7.065], [2.517, 3.764, -6.227], [-0.0, 3.764, -6.225], [-2.518, 3.762, -6.224], [0.001, 1.27, -6.226], [-2.517, 6.31, -6.226], [0.002, 6.31, -6.23], [0.005, 8.796, -6.227], [2.523, 6.313, -6.228], [-1.257, 6.309, -5.34], [-1.256, 8.798, -5.34], [-1.258, 3.759, -5.339], [1.261, 8.795, -5.339], [-1.256, 1.274, -5.34], [1.26, 1.268, -5.337], [1.262, 6.31, -5.34], [1.258, 3.759, -5.342], [-3.779, 5.03, -4.454], [3.777, 5.037, -4.455], [1.259, 5.031, -4.458], [-1.259, 5.034, -4.455], [-1.261, 2.515, -4.442], [-1.257, 7.554, -4.444], [1.257, 7.554, -4.441], [1.261, 2.516, -4.444], [0.0, 0.0, -3.561], [0.0, 2.518, -3.561], [-2.518, 2.518, -3.561], [-2.518, 5.036, -3.561], [2.518, 2.518, -3.561], [2.518, 5.036, -3.561], [0.0, 5.036, -3.561], [0.0, 7.553, -3.561], [0.0, 1.259, -2.67], [0.0, 3.777, -2.67], [-2.518, 3.777, -2.67], [-2.518, 6.294, -2.67], [2.518, 3.777, -2.67], [2.518, 6.294, -2.67], [0.0, 6.294, -2.67], [0.0, 8.812, -2.67], [-3.777, 3.777, -1.78], [1.259, 1.259, -1.78], [-1.259, 1.259, -1.78], [-1.259, 3.777, -1.78], [-1.259, 6.294, -1.78], [3.777, 3.777, -1.78], [1.259, 3.777, -1.78], [1.259, 6.294, -1.78], [-3.777, 5.036, -0.89], [1.259, 2.518, -0.89], [-1.259, 2.518, -0.89], [-1.259, 5.036, -0.89], [-1.259, 7.553, -0.89], [3.777, 5.036, -0.89], [1.259, 5.036, -0.89], [1.259, 7.553, -0.89], [-2.518, 2.518, 0.0], [-2.518, 5.036, 0.0], [0.0, 0.0, 0.0], [0.0, 2.518, 0.0], [0.0, 5.036, 0.0], [0.0, 7.553, 0.0], [2.518, 2.518, 0.0], [2.518, 5.036, 0.0], [-2.518, 3.777, 0.89], [-2.518, 6.294, 0.89], [0.0, 1.259, 0.89], [0.0, 3.777, 0.89], [0.0, 6.294, 0.89], [0.0, 8.812, 0.89], [2.518, 3.777, 0.89], [2.518, 6.294, 0.89], [-1.259, 1.259, 1.78], [-1.259, 3.777, 1.78], [-3.777, 3.777, 1.78], [1.259, 1.259, 1.78], [1.259, 3.777, 1.78], [1.259, 6.294, 1.78], [-1.259, 6.294, 1.78], [3.777, 3.777, 1.78], [-1.259, 2.518, 2.67], [-1.259, 5.036, 2.67], [-3.777, 5.036, 2.67], [1.259, 2.518, 2.67], [1.259, 5.036, 2.67], [1.259, 7.553, 2.67], [-1.259, 7.553, 2.67], [3.777, 5.036, 2.67], [0.0, 0.0, 3.561], [0.0, 2.518, 3.561], [-2.518, 2.518, 3.561], [-2.518, 5.036, 3.561], [2.518, 2.518, 3.561], [2.518, 5.036, 3.561], [0.0, 5.036, 3.561], [0.0, 7.553, 3.561], [-2.518, 3.779, 4.445], [2.517, 6.295, 4.448], [2.519, 3.776, 4.442], [-2.517, 6.295, 4.442], [-0.003, 1.257, 4.453], [0.003, 8.812, 4.452], [-0.004, 6.294, 4.458], [0.001, 3.777, 4.454], [1.271, 6.294, 5.339], [-1.277, 6.292, 5.339], [-3.763, 3.775, 5.336], [3.764, 3.774, 5.334], [-3.763, 6.294, 5.334], [3.763, 6.296, 5.336], [-1.272, 3.772, 5.339], [1.276, 3.775, 5.336], [1.275, 7.553, 6.228], [1.273, 2.516, 6.224], [1.275, 5.032, 6.226], [-1.273, 2.513, 6.227], [3.763, 5.034, 6.219], [-1.277, 5.034, 6.225], [-3.759, 5.034, 6.225], [-1.276, 7.551, 6.226], [-0.002, 7.552, 7.064], [-5.036, 5.038, 7.062], [0.002, 2.517, 7.067], [-0.002, 5.032, 7.061], [-2.516, 2.52, 7.172], [-2.52, 7.555, 7.168], [-2.517, 5.034, 7.169], [2.522, 5.039, 7.17], [-0.001, 6.292, 7.914], [-0.001, 8.814, 7.914], [-0.003, 1.259, 7.918], [-0.002, 3.777, 7.918], [-2.518, 3.778, 8.094], [2.518, 6.297, 8.098], [-2.519, 6.294, 8.092], [2.515, 3.778, 8.093], [-1.167, 6.292, 8.903], [-1.168, 3.776, 8.906], [-1.167, 8.814, 8.903], [1.165, 8.814, 8.901], [-1.167, 1.258, 8.907], [1.163, 1.259, 8.905], [1.164, 6.293, 8.902], [1.162, 3.782, 8.904], [-0.809, 5.034, 9.71], [0.808, 7.553, 9.708], [-0.808, 7.551, 9.704], [-4.228, 5.034, 9.717], [-0.814, 2.517, 9.717], [0.805, 5.039, 9.714], [0.799, 2.52, 9.707], [4.227, 5.037, 9.715], [-1.238, 5.032, 10.715], [1.24, 7.558, 10.71], [1.221, 2.509, 10.717], [-1.239, 7.553, 10.713], [-3.796, 5.042, 10.723], [1.233, 5.038, 10.721], [-1.248, 2.514, 10.719], [3.796, 5.042, 10.721], [2.68, 4.087, 13.751], [-3.361, 6.101, 13.753], [-1.349, 2.073, 13.754], [0.666, 8.116, 13.759], [-0.341, 5.095, 13.76], [4.694, 5.095, 13.844], [-1.348, 7.109, 13.845], [0.665, 3.081, 13.845], [1.673, 6.103, 13.848], [-2.356, 4.088, 13.852], [2.682, 4.088, 16.125], [-3.361, 6.103, 16.127], [-1.346, 2.074, 16.128], [0.667, 8.116, 16.128], [-0.339, 5.096, 16.129], [4.694, 5.094, 16.07], [-1.349, 7.108, 16.07], [0.666, 3.08, 16.07], [1.674, 6.101, 16.072], [-2.355, 4.087, 16.073], [-1.347, 2.072, 18.438], [2.681, 4.086, 18.437], [-3.362, 6.1, 18.437], [0.667, 8.114, 18.438], [-0.34, 5.093, 18.438], [-1.346, 7.11, 18.448], [-2.353, 4.088, 18.449], [1.676, 6.102, 18.449], [0.668, 3.081, 18.448], [4.696, 5.095, 18.448], [1.675, 6.099, 20.779], [0.668, 3.077, 20.778], [4.696, 5.091, 20.779], [-1.346, 7.106, 20.778], [-2.353, 4.084, 20.778], [-3.359, 6.101, 20.772], [0.669, 8.115, 20.773], [-0.338, 5.094, 20.772], [-1.345, 2.073, 20.773], [2.684, 4.087, 20.773]]}, "structure_relaxed_in_r2scan": {"lattice_angstrom": [[5.035, 5.035, 0.0], [-5.035, 5.035, 0.0], [0.27, -2.292, 39.247]], "species": ["C", "C", "C", "C", "C", "Hf", "Hf", "Hf", "Hf", "Hf", "Hf", "Hf", "Hf", "Hf", "Hf", "C", "C", "C", "C", "C", "H", "H", "H", "H", "H", "H", "H", "H", "C", "C", "C", "C", "C", "C", "C", "C", "C", "C", "C", "C", "C", "C", "C", "C", "C", "C", "C", "C", "C", "C", "C", "C", "C", "C", "C", "C", "C", "C", "C", "C", "C", "C", "C", "C", "C", "C", "C", "C", "C", "C", "C", "C", "C", "C", "C", "C", "C", "C", "C", "C", "C", "C", "C", "C", "C", "C", "C", "C", "C", "C", "C", "C", "C", "C", "C", "C", "C", "C", "C", "C", "C", "C", "C", "C", "C", "C", "C", "C", "C", "C", "C", "C", "C", "C", "C", "C", "C", "C", "C", "C", "C", "C", "C", "C", "C", "C", "C", "C", "C", "C", "C", "C", "C", "C", "C", "C", "C", "C", "C", "C", "C", "C", "C", "C", "C", "C", "C", "C", "C", "C", "C", "C", "C", "C", "C", "C", "C", "C", "C", "C", "C", "C", "C", "C", "C", "C", "C", "C", "C", "C", "C", "C", "C", "C", "C", "C", "C", "C", "C", "C", "C", "C", "C", "C", "C", "C", "C", "C", "C", "C", "C", "C", "C", "C", "C", "C", "C", "C", "C", "C", "C", "C", "C", "C", "C", "C", "C", "C", "C", "C", "C", "C", "H", "H", "H", "H", "H", "H", "H", "H", "C", "C", "C", "C", "C", "Hf", "Hf", "Hf", "Hf", "Hf", "Hf", "Hf", "Hf", "Hf", "Hf", "C", "C", "C", "C", "C", "C", "C", "C", "C", "C", "Hf", "Hf", "Hf", "Hf", "Hf", "C", "C", "C", "C", "C", "Hf", "Hf", "Hf", "Hf", "Hf"], "cartesian_positions_angstrom": [[-0.606, 7.382, -16.099], [-1.614, 4.361, -16.098], [1.408, 3.354, -16.099], [2.415, 6.376, -16.099], [0.401, 0.333, -16.097], [0.401, 5.368, -16.122], [-2.621, 6.375, -16.123], [3.422, 4.362, -16.122], [-3.627, 3.354, -16.122], [-0.607, 2.347, -16.122], [-0.606, 7.382, -13.839], [-1.613, 4.361, -13.834], [1.408, 3.355, -13.838], [2.414, 6.375, -13.834], [0.4, 0.333, -13.833], [0.401, 5.368, -13.783], [3.422, 4.361, -13.781], [-2.62, 6.376, -13.777], [-3.628, 3.353, -13.778], [-0.606, 2.348, -13.777], [-2.526, 3.792, -10.73], [2.53, 3.804, -10.73], [2.517, 6.277, -10.727], [-2.515, 6.271, -10.722], [-0.001, 3.8, -10.732], [0.005, 8.834, -10.729], [0.008, 6.267, -10.727], [-0.004, 1.248, -10.723], [-2.518, 4.225, -9.723], [-0.0, 9.261, -9.721], [-2.516, 5.848, -9.714], [2.516, 5.846, -9.718], [2.517, 4.225, -9.719], [-0.002, 4.226, -9.722], [0.0, 5.846, -9.716], [0.001, 0.815, -9.716], [3.774, 6.207, -8.909], [3.776, 3.866, -8.91], [-3.776, 3.869, -8.911], [1.256, 3.869, -8.91], [-1.257, 6.206, -8.906], [1.258, 6.206, -8.909], [-3.775, 6.208, -8.907], [-1.26, 3.869, -8.912], [1.256, 7.556, -8.104], [-1.262, 2.522, -8.105], [-1.262, 7.555, -8.101], [1.255, 2.522, -8.102], [3.774, 5.035, -7.919], [-3.778, 5.037, -7.918], [1.256, 5.037, -7.918], [-1.261, 5.035, -7.917], [-0.005, 2.519, -7.177], [-2.522, 7.556, -7.177], [2.515, 7.553, -7.178], [-0.002, 7.552, -7.177], [2.516, 5.035, -7.069], [-2.52, 5.039, -7.067], [5.033, 5.036, -7.068], [-0.002, 5.04, -7.068], [2.515, 3.764, -6.231], [0.001, 3.765, -6.233], [-2.518, 3.764, -6.233], [-0.002, 1.274, -6.232], [-2.519, 6.312, -6.231], [-0.003, 6.311, -6.229], [-0.003, 8.798, -6.233], [2.514, 6.308, -6.232], [-1.262, 6.312, -5.34], [-1.261, 8.798, -5.343], [-1.258, 3.764, -5.342], [1.257, 8.799, -5.343], [-1.262, 1.273, -5.342], [1.258, 1.277, -5.342], [1.256, 6.308, -5.342], [1.258, 3.764, -5.339], [-3.776, 5.038, -4.458], [3.777, 5.035, -4.457], [1.259, 5.038, -4.455], [-1.259, 5.038, -4.457], [-1.258, 2.518, -4.447], [-1.26, 7.556, -4.445], [1.26, 7.553, -4.448], [1.258, 2.519, -4.445], [0.0, 0.0, -3.561], [0.0, 2.518, -3.561], [-2.518, 2.518, -3.561], [-2.518, 5.036, -3.561], [2.518, 2.518, -3.561], [2.518, 5.036, -3.561], [0.0, 5.036, -3.561], [0.0, 7.553, -3.561], [0.0, 1.259, -2.67], [0.0, 3.777, -2.67], [-2.518, 3.777, -2.67], [-2.518, 6.294, -2.67], [2.518, 3.777, -2.67], [2.518, 6.294, -2.67], [0.0, 6.294, -2.67], [0.0, 8.812, -2.67], [-3.777, 3.777, -1.78], [1.259, 1.259, -1.78], [-1.259, 1.259, -1.78], [-1.259, 3.777, -1.78], [-1.259, 6.294, -1.78], [3.777, 3.777, -1.78], [1.259, 3.777, -1.78], [1.259, 6.294, -1.78], [-3.777, 5.036, -0.89], [1.259, 2.518, -0.89], [-1.259, 2.518, -0.89], [-1.259, 5.036, -0.89], [-1.259, 7.553, -0.89], [3.777, 5.036, -0.89], [1.259, 5.036, -0.89], [1.259, 7.553, -0.89], [-2.518, 2.518, 0.0], [-2.518, 5.036, 0.0], [0.0, 0.0, 0.0], [0.0, 2.518, 0.0], [0.0, 5.036, 0.0], [0.0, 7.553, 0.0], [2.518, 2.518, 0.0], [2.518, 5.036, 0.0], [-2.518, 3.777, 0.89], [-2.518, 6.294, 0.89], [0.0, 1.259, 0.89], [0.0, 3.777, 0.89], [0.0, 6.294, 0.89], [0.0, 8.812, 0.89], [2.518, 3.777, 0.89], [2.518, 6.294, 0.89], [-1.259, 1.259, 1.78], [-1.259, 3.777, 1.78], [-3.777, 3.777, 1.78], [1.259, 1.259, 1.78], [1.259, 3.777, 1.78], [1.259, 6.294, 1.78], [-1.259, 6.294, 1.78], [3.777, 3.777, 1.78], [-1.259, 2.518, 2.67], [-1.259, 5.036, 2.67], [-3.777, 5.036, 2.67], [1.259, 2.518, 2.67], [1.259, 5.036, 2.67], [1.259, 7.553, 2.67], [-1.259, 7.553, 2.67], [3.777, 5.036, 2.67], [0.0, 0.0, 3.561], [0.0, 2.518, 3.561], [-2.518, 2.518, 3.561], [-2.518, 5.036, 3.561], [2.518, 2.518, 3.561], [2.518, 5.036, 3.561], [0.0, 5.036, 3.561], [0.0, 7.553, 3.561], [-2.516, 3.776, 4.444], [2.517, 6.294, 4.442], [2.519, 3.777, 4.446], [-2.515, 6.294, 4.447], [0.001, 1.259, 4.456], [0.002, 8.812, 4.456], [0.003, 6.295, 4.453], [0.001, 3.776, 4.455], [1.275, 6.292, 5.338], [-1.269, 6.294, 5.34], [-3.759, 3.776, 5.339], [3.764, 3.774, 5.34], [-3.761, 6.293, 5.341], [3.761, 6.294, 5.338], [-1.272, 3.774, 5.338], [1.273, 3.777, 5.34], [1.274, 7.551, 6.226], [1.273, 2.518, 6.228], [1.275, 5.036, 6.228], [-1.272, 2.517, 6.229], [3.765, 5.035, 6.227], [-1.269, 5.033, 6.227], [-3.761, 5.034, 6.229], [-1.27, 7.552, 6.231], [0.004, 7.551, 7.066], [-5.034, 5.035, 7.066], [0.0, 2.517, 7.066], [0.003, 5.034, 7.066], [-2.518, 2.516, 7.172], [-2.518, 7.552, 7.174], [-2.514, 5.034, 7.173], [2.52, 5.035, 7.173], [0.002, 6.292, 7.918], [0.002, 8.81, 7.918], [0.002, 1.258, 7.919], [-0.0, 3.776, 7.918], [-2.514, 3.774, 8.101], [2.521, 6.293, 8.101], [-2.515, 6.293, 8.102], [2.521, 3.776, 8.102], [-1.166, 6.292, 8.914], [-1.167, 3.774, 8.913], [-1.166, 8.812, 8.914], [1.172, 8.81, 8.911], [-1.167, 1.257, 8.913], [1.172, 1.258, 8.912], [1.172, 6.294, 8.911], [1.171, 3.776, 8.91], [-0.809, 5.033, 9.725], [0.813, 7.552, 9.722], [-0.808, 7.552, 9.723], [-4.221, 5.034, 9.722], [-0.815, 2.516, 9.727], [0.812, 5.034, 9.721], [0.808, 2.518, 9.72], [4.226, 5.034, 9.727], [-1.227, 5.037, 10.737], [1.231, 7.556, 10.734], [1.246, 2.514, 10.726], [-1.239, 7.558, 10.732], [-3.793, 5.038, 10.729], [1.236, 5.029, 10.732], [-1.239, 2.511, 10.736], [3.787, 5.03, 10.732], [2.684, 4.083, 13.77], [-3.356, 6.097, 13.771], [-1.344, 2.069, 13.772], [0.671, 8.112, 13.775], [-0.336, 5.09, 13.776], [4.699, 5.09, 13.826], [-1.343, 7.104, 13.828], [0.671, 3.076, 13.827], [1.677, 6.097, 13.831], [-2.35, 4.083, 13.834], [2.685, 4.083, 16.115], [-3.358, 6.098, 16.116], [-1.343, 2.068, 16.116], [0.67, 8.112, 16.116], [-0.336, 5.09, 16.116], [4.699, 5.09, 16.091], [-1.344, 7.105, 16.092], [0.671, 3.076, 16.091], [1.678, 6.097, 16.092], [-2.351, 4.083, 16.093], [-1.344, 2.069, 18.441], [2.685, 4.083, 18.44], [-3.358, 6.097, 18.44], [0.671, 8.112, 18.441], [-0.336, 5.09, 18.441], [-1.344, 7.104, 18.45], [-2.351, 4.083, 18.45], [1.678, 6.097, 18.45], [0.671, 3.076, 18.45], [4.699, 5.09, 18.45], [1.678, 6.097, 20.8], [0.671, 3.076, 20.8], [4.699, 5.09, 20.8], [-1.344, 7.104, 20.8], [-2.351, 4.083, 20.8], [-3.358, 6.097, 20.791], [0.67, 8.111, 20.791], [-0.337, 5.09, 20.791], [-1.344, 2.069, 20.791], [2.685, 4.083, 20.791]]}}], "notes_on_the_results": {"notes": ["at hole barriers under 0.59 eV the Fermi level is inside r²SCAN's own valence band, whose holes may hold the barrier up"]}, "run_times": ["structure search with the learned potential PET-MAD (260 atoms): 1,227 s on 16 vCPUs (Intel Xeon).", "r²SCAN relaxation in our DFT code (260 atoms): 494 s on 16 vCPUs (AMD EPYC).", "r²SCAN single point in our DFT code (260 atoms): 911 s on 16 vCPUs (Intel Xeon)."]}